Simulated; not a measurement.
{"guest": "S", "face": "NiAl(110)", "about": "S in place of Ni, from the face inwards. That bears on whether it gathers at the face of a growing film of NiAl, or is buried in it. The face was cut from the crystal with a = 2.88 Å, with Al and Ni outermost.", "method": "Plane-wave PAW DFT in VASP 6.6.1, with its usual datasets at 450 eV. rev-vdW-DF2 made the structures, from the proposals of the learned potential PET-MAD. RPBE, BEEF-vdW and r²SCAN+rVV10 are single points on those, with all lengths scaled to each one's own lattice. The face is an ideal one, in a small cell with no other defect, and energies are electronic unless they say otherwise. The slab is Al36Ni36, 10.3 Å thick with its lowest 24 atoms held, in a cell of 0.70 nm² by 23.7 Å. Its k-mesh is 3×3 for structures and 4×4 shifted for energies, which are extrapolated from a Gaussian smearing of 0.2 eV, and have a dipole correction. The slab's runs have no spin, and each state was tested for a magnet from one start in rev-vdW-DF2. Against rev-vdW-DF2's, lengths are +1.3% in RPBE, +0.7% in BEEF-vdW, -0.7% in r²SCAN+rVV10. The guest is counted from H2S less H2, in the gas, and the atom that it replaces from ferromagnetic solid Ni, which needn't be in equilibrium with this compound.", "search": "One Ni atom was replaced in each of 3 of its planes. At each site, PET-MAD relaxed 32 starts up to 1.5 Å off the site, and DFT the lowest one or two that stayed within 2.4 Å of it and left the other atoms on theirs. Any structure in which whole planes of the film had slid was set aside, even if lower, since these values are for the unfaulted film. The guest may be lower between the atoms, on top of the face, or where a neighbour has filled the site, none of which is sought here, and nor is any barrier.", "known_errors": ["Our check against measurements, mostly quoted ones, had only lone atoms in pure metals, with no halogen and only two on a lattice site. It added the interstitials' zero-point energies. For the deepest H's energy against the enthalpy of solution in the bulk, in 14 cases (H), rev-vdW-DF2 was off by a mean 0.11 eV (24% of their mean size), and by 21% in the changes between them, which met our mark. The first figure is 42% in RPBE, 52% in BEEF-vdW and 23% in r²SCAN+rVV10. For the face's state against the deepest, beside the enthalpy of segregation, in 15 cases (C, S, Si and H), rev-vdW-DF2 was off by a mean 0.29 eV (23% of their mean size), and by 56% in the changes between them, which missed our mark. The first figure is 25% in RPBE, 25% in BEEF-vdW and 30% in r²SCAN+rVV10. Those on a lattice site were off by 0.70 eV (50%) and 0.75 eV (79%), against measurements that we had marked beforehand as weak.", "In random samples, the differences between a case's states and tops moved by a mean 0.01 eV (1% of their mean size) and at most 0.10 eV, in 174 cases, with two more k-points each way in rev-vdW-DF2. Lone atoms' formation energies then moved by a mean 0.01 eV (1% of their mean size) and at most 0.14 eV, in 171 cases. The Bader charges' grid wasn't tested.", "Our DFT code, a second code with its own datasets, differed on the energies between states and tops by a mean 0.02 eV (1% of their mean size) and at most 0.14 eV, in 122 cases, and in r²SCAN+rVV10 by a mean 0.02 eV (1% of their mean size) and at most 0.15 eV, in 122 cases. It didn't repeat the formation energies.", "On lattice sites, a larger slab moved those differences in rev-vdW-DF2 by a mean 0.11 eV (13% of their mean size) and at most 0.53 eV, in 18 cases, and the formation energies by a mean 0.09 eV (5% of their mean size) and at most 0.59 eV, in 20 cases.", "Between the atoms, a larger slab moved those differences in rev-vdW-DF2 by a mean 0.08 eV (4% of their mean size) and at most 0.37 eV, in 9 cases, and the formation energies by a mean 0.05 eV (4% of their mean size) and at most 0.20 eV, in 9 cases.", "With three times the starts, on the same potential, 1 of 119 states and 1 of 15 tops were new or over 0.05 eV lower."], "sites": [{"site_under_the_outermost_atoms_Å": 0.2, "the_guest_lies": "beside or over the vacancy, rather than in it", "formation_energy_eV": {"rev-vdW-DF2": -0.8, "RPBE": -0.28, "BEEF-vdW": -0.53, "r²SCAN+rVV10": -0.81, "range": "0.53 eV, 88% of their mean size", "signs": "agree"}, "energy_over_that_at_4.2_Å_eV": {"rev-vdW-DF2": -3.12, "RPBE": -3.17, "BEEF-vdW": -3.18, "r²SCAN+rVV10": -3.62, "range": "0.50 eV, 15% of their mean size", "signs": "agree"}, "in_rev-vdW-DF2": {"move_off_the_site_Å": 1.93, "height_over_the_clean_face's_outermost_atoms_Å": 1.25, "nearest_neighbours_Å": {"Ni": [2.25], "Al": [2.38, 2.38]}, "bader_charge_e": -1.2, "largest_move_of_a_film_atom_Å": 0.17, "it_and_its_neighbours_Å": "S 0.00 0.00 1.25; Ni -0.58 1.66 -0.16; Al -1.95 -0.54 -0.01; Al 1.86 0.79 -0.01"}}, {"site_under_the_outermost_atoms_Å": 2.1, "the_guest_lies": "in the site", "formation_energy_eV": {"rev-vdW-DF2": 1.71, "RPBE": 2.36, "BEEF-vdW": 2.11, "r²SCAN+rVV10": 2.16, "range": "0.65 eV, 31% of their mean size", "signs": "agree"}, "energy_over_that_at_4.2_Å_eV": {"rev-vdW-DF2": -0.61, "RPBE": -0.53, "BEEF-vdW": -0.54, "r²SCAN+rVV10": -0.65, "range": "0.12 eV, 21% of their mean size", "signs": "agree"}, "in_rev-vdW-DF2": {"move_off_the_site_Å": 0.54, "height_over_the_clean_face's_outermost_atoms_Å": -1.61, "nearest_neighbours_Å": {"Ni": [2.45, 2.46, 2.91], "Al": [2.52, 2.54, 2.56, 2.58, 2.6, 2.62, 2.89, 2.95]}, "bader_charge_e": -1.47, "largest_move_of_a_film_atom_Å": 0.42, "it_and_its_neighbours_Å": "S 0.00 0.00 -1.61; Ni 1.88 0.61 -0.16; Ni -1.85 -0.71 -0.15; Al -0.51 1.44 0.39; Al 0.55 -1.55 0.34; Al 1.47 2.03 -2.12; Al -2.45 0.64 -2.12; Al -1.42 -2.11 -2.12; Al 2.45 -0.76 -2.12; Al -0.46 1.27 -4.17; Ni -0.96 2.69 -2.15; Al 0.49 -1.40 -4.16"}}, {"site_under_the_outermost_atoms_Å": 4.2, "the_guest_lies": "in the site", "formation_energy_eV": {"rev-vdW-DF2": 2.32, "RPBE": 2.89, "BEEF-vdW": 2.64, "r²SCAN+rVV10": 2.81, "range": "0.57 eV, 21% of their mean size", "signs": "agree"}, "in_rev-vdW-DF2": {"move_off_the_site_Å": 0.05, "height_over_the_clean_face's_outermost_atoms_Å": -4.2, "nearest_neighbours_Å": {"Al": [2.51, 2.52, 2.54, 2.55, 2.57, 2.57, 2.65, 2.66], "Ni": [2.92, 2.93, 2.93, 2.95, 2.98, 2.98]}, "bader_charge_e": -1.65, "largest_move_of_a_film_atom_Å": 0.14, "it_and_its_neighbours_Å": "S 0.00 0.00 -4.20; Al -0.50 1.38 -6.24; Al 0.49 -1.40 -6.24; Al 1.45 2.08 -4.13; Al -1.45 -2.09 -4.13; Al -2.47 0.69 -4.13; Al 2.47 -0.71 -4.13; Al -0.50 1.39 -2.00; Al 0.50 -1.41 -2.00; Ni 1.97 0.69 -6.24; Ni -0.99 2.76 -4.11; Ni -1.98 -0.71 -6.24; Ni 0.98 -2.78 -4.11; Ni -1.95 -0.70 -2.05; Ni 1.95 0.69 -2.05"}}], "run_times": ["rev-vdW-DF2 single points on a crystal at several volumes in VASP, 2 runs (1 to 2 atoms): 356 to 381 s each on 16 vCPUs (AMD EPYC).", "RPBE single points on a crystal at several volumes in VASP, 2 runs (1 to 2 atoms): 28 to 41 s each on 16 vCPUs (AMD EPYC).", "BEEF-vdW single points on a crystal at several volumes in VASP, 2 runs (1 to 2 atoms): 380 to 385 s each on 16 vCPUs (AMD EPYC).", "r²SCAN+rVV10 single points on a crystal at several volumes in VASP, 2 runs (1 to 2 atoms): 86 to 106 s each on 16 vCPUs (AMD EPYC).", "a search with the learned potential PET-MAD, 4 runs (72 atoms): 53 to 82 s each on 16 vCPUs (AMD EPYC).", "rev-vdW-DF2 relaxation of a slab in VASP, with the learned potential PET-MAD choosing the steps, 5 runs (72 atoms): 681 to 1,065 s each on 16 vCPUs (AMD EPYC).", "rev-vdW-DF2 single point on a slab in VASP, with Bader's charges by critic2, 4 runs (72 atoms): 453 to 854 s each on 16 vCPUs (AMD EPYC, Intel Xeon).", "RPBE, BEEF-vdW and r²SCAN+rVV10 single points on a slab in VASP, 4 runs (72 atoms): 2,386 to 5,061 s each on 16 vCPUs (AMD EPYC, Intel Xeon).", "rev-vdW-DF2 test for spin in VASP, 4 runs (72 atoms): 1,270 to 1,922 s each on 16 vCPUs (AMD EPYC, Intel Xeon).", "rev-vdW-DF2 relaxation of a molecule, and its single points in four functionals, in VASP, 2 runs (2 to 3 atoms): 132 to 206 s each on 16 vCPUs (AMD EPYC)."]}